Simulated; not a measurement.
{"formula": "K2NpZr2S6", "space_group": "C2/m", "property": "plasma frequency and Fermi velocity", "method": {"name": "r²SCAN+rVV10", "program": "The DFT code and BoltzTraP2 26.3.1", "known_error": "In our tests on 28 metals, its plasma frequencies missed the measured ones by 13% in the median and were mostly too high, most of all in the magnets Fe and FeSn, at 1.7 and 2.6 times the measured."}, "notes": ["BoltzTraP2 interpolated the bands from 530 irreducible k-points. The sums over the Fermi surface are at 300 K, without spin–orbit coupling, averaged over magnetic domains. The plasma frequency is Drude's, unscreened. All electrons are taken to have one mean free path λ, which isn't calculated. Correlations that make electrons heavier are left out.", "In reality an actinide's 5f bands are much changed by spin–orbit coupling and by correlation, which are left out, so these figures are only a rough guide wherever those bands reach the Fermi level.", "These are the figures of the magnetic order that is given, and can change much with that order.", "The remaining notes are on the crystal's structure and ground state.", "A partly filled 5f shell has several states in r²SCAN, and a calculation can end in one that is up to 0.1 eV per atom above the lowest, with another gap and another ranking of the magnetic orders. In our tests, r²SCAN's volumes for metals with moments on uranium, plutonium or americium ran from 6% too small to 15% too large.", "The ground state's moments on neptunium are the spins alone, without the orbital moments that spin–orbit coupling brings. The real moments on neptunium, and their order, may be quite different, and in many such metals they vanish.", "r²SCAN+rVV10 can give a metal moments that are too large, or that the real one lacks, and can choose the wrong order."], "caution": "The crystal's structure or ground state is in some doubt; see the notes after the results.", "structure": {"cell": {"a": 6.578, "b": 11.491, "c": 7.753, "beta": 106.01}, "sites": [["K", "4g", 0, 0.1631, 0], ["Np", "2c", 0, 0, 0.5], ["Zr", "4h", 0, 0.3338, 0.5], ["S", "4i", 0.2892, 0, 0.2994], ["S", "8j", 0.2395, 0.176, 0.6986]], "relaxed_in": "r²SCAN+rVV10", "starting_structure": "a calculated one from the Alexandria database"}, "values": {"plasma_frequency_eV": 1.56, "rms_fermi_velocity_1e5_m_per_s": 2.49, "resistivity_times_mean_free_path_1e-16_ohm_m2": 55.4, "lowest_plasma_frequency_eV": 0.59, "highest_plasma_frequency_eV": 1.92, "resistivity_times_mean_free_path_along_best_axis_1e-16_ohm_m2": 37.3, "resistivity_times_mean_free_path_along_worst_axis_1e-16_ohm_m2": 310}, "ground_state": {"method": "r²SCAN+rVV10", "program": "dft", "energy_above_hull_meV_per_atom": 30, "magnetic_order": "antiferromagnetic", "kind_of_order_is_decided_in_this_method": false}, "notes_on_the_results": {"notes": ["The plasma frequency is 1.92 eV along a, 1.81 along b and 0.59 normal to the ab plane, with a root mean square of 1.56. On their own k-mesh, these sums have 0.38 states per eV and atom at the Fermi level.", "The resistivity times λ is 37.3 × 10⁻¹⁶ Ω m² along a, 41.4 along b and 310 normal to the ab plane, with a harmonic mean of 55.4.", "The remaining notes are on the crystal's structure and ground state.", "The magnetic order is undecided, since the lowest states are too close to rank with confidence.", "The ground state's Fermi level lies about 0.3 eV above a gap of about 0.6 eV, with 2 electrons between them for every 22 atoms. DFT can miss strong correlation in the 5f bands of neptunium, so the real states at the Fermi level may be quite different."]}, "run_times": {"this_property": ["r²SCAN+rVV10 single point with band energies, 5 runs (22 atoms, 180 k-points, spin-polarised): from 7.0 min (bands at 71 k-points) to 13 min (bands at 320 k-points) on 16 vCPUs, summing to 47 min.", "BoltzTraP2, band interpolation and Boltzmann transport, 3 runs (22 atoms): from 2 s (12 bands, 194 irreducible k-points) to 3 s (12 bands, 530 irreducible k-points) on 4 vCPUs (AMD EPYC), summing to 8 s.", "Together these used 13 vCPU-hours."]}}